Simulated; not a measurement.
{"material": "amorphous Ga₂₇Sb₁₀Ge₈Te₅₅", "family": "selector and phase-change alloys", "design": {"base": "Te", "second": "Ge", "second_percent": 8, "third": "Ga", "third_percent": 27, "fourth": "Sb", "fourth_percent": 10}, "nominal_atomic_percent": {"Ga": 27.0, "Ge": 8.0, "Sb": 10.0, "Te": 55.0}, "method": "One cell of this glass, which learned potentials quenched from the melt and DFT then relaxed. One cell's values scatter about the glass's. The melts were cooled under a load, which was chosen to bring six trial glasses near their measured densities. So fast a quench leaves more disorder than a real glass has, and the composition may really crystallise or unmix. VASP then calculated the cells in r²SCAN+rVV10 at one k-point, without spin. A cell counts as relaxed if no force is over 0.15 eV/Å. A learned potential proposes how the ions follow a strain or a field, and directions in which it slides are pinned. That can leave one cell's modulus a fifth too high. The moduli are Voigt's averages, an upper bound. Neighbours are counted within 0.4 Å of the sum of their covalent radii but not across four-membered rings, and their means are over the atoms. The mean bond length averages each kind of bond's median. The formation energy is from the elements' crystals and molecules, whose runs had their own cutoff and k-meshes, with no correction. The electrons' responses are plain r²SCAN's. The spectrum is of independent electrons on a finer mesh, with the empty bands raised by HSE06's shift. Tauc's line is fitted where α is 100,000 to 400,000 per cm. The index is at 1550 nm, from that spectrum alone. The index leaves out the defects' absorption, below the Tauc gap or under 0.25 eV in r²SCAN. A nearly gapless cell's index can be a fifth from the others'.", "check_against_measurements": {"summary": "Against measurements on chalcogenide films and glasses, this method's mean error, and its root-mean-square error in a change, were: density 3% low and 4% (32 cases, and 1 with no value); Young's modulus 14% low and 20% (32 cases); index 7% high and 11% (18 cases); dielectric constant κ 4% high and 24% (8 cases, and 2 with no value); Tauc gap 22% low and 29% (27 cases). Over amorphous materials of all sorts, they were 1% high and 2% for 50 bond lengths, and 1% high and 13% for 53 coordination numbers. Between like materials the Tauc gap did no better than predicting no change. There were too few cases to judge dielectric constant κ. No formation energy or thermal conductivity was compared.", "properties": {"density": {"bar": "met", "least_change_taken_as_resolved": "10%"}, "Young's modulus": {"bar": "missed, with an error in a change of 20%, against a bar of 13% and 44% for predicting no change", "least_change_taken_as_resolved": "22%"}, "refractive index": {"bar": "missed, with an error in a change of 11%, against a bar of 3.5% and 22% for predicting no change", "least_change_taken_as_resolved": "13%"}, "mean bond length": {"bar": "missed, with an error in a change of 2.7% among films, against a bar of 2% and 22% for predicting no change", "least_change_taken_as_resolved": "4%"}, "mean coordination number": {"bar": "missed, with an error in a change of 13% (15% among films), against a bar of 10% and 69% for predicting no change", "least_change_taken_as_resolved": "17%"}}, "failed": {"Tauc gap, between like materials": "an error in a change of 29%, against a bar of 9% and 24% for predicting no change"}}, "atoms_in_the_cell": {"Ga": 26, "Ge": 8, "Sb": 10, "Te": 54}, "density_g_per_cm3": 5.507, "youngs_modulus_gpa": 29.698, "mean_coordination": 3.041, "mean_bond_length_angstrom": 2.715, "formation_energy_ev_per_atom": -0.18, "bulk_modulus_gpa": 20.732, "shear_modulus_gpa": 11.773, "failures": [], "structure_from_the_learned_potential": {"cubic_cell_side_angstrom": 14.654, "positions_angstrom": {"Ga": [[11.749, 8.008, 0.536], [8.954, 8.243, 3.138], [2.51, 9.84, 3.482], [9.467, 0.897, 2.325], [12.66, 13.895, 9.015], [8.591, 6.167, 6.5], [11.108, 5.732, 12.441], [13.884, 2.897, 11.87], [5.905, 7.708, 2.061], [8.18, 4.44, 0.62], [10.847, 9.644, 6.752], [9.14, 10.178, 12.7], [2.46, 4.936, 9.466], [0.343, 1.821, 8.121], [9.924, 3.791, 9.028], [14.5, 8.157, 5.9], [4.495, 7.419, 6.377], [8.61, 12.705, 9.426], [10.754, 9.822, 10.909], [3.025, 9.265, 8.966], [4.82, 9.219, 13.267], [14.648, 4.406, 4.956], [0.623, 2.706, 1.331], [6.608, 4.982, 8.749], [1.935, 11.628, 0.341], [6.6, 0.716, 14.258]], "Ge": [[2.21, 1.091, 4.83], [6.402, 14.485, 3.915], [3.725, 3.944, 2.616], [2.644, 11.641, 11.26], [6.015, 10.331, 4.473], [11.646, 4.69, 2.232], [2.564, 3.402, 13.196], [11.213, 3.184, 6.995]], "Sb": [[10.988, 0.618, 5.878], [8.589, 13.098, 12.063], [11.374, 13.593, 12.613], [10.917, 11.774, 3.097], [10.492, 11.699, 14.59], [5.221, 12.443, 11.906], [13.688, 10.719, 2.475], [5.46, 1.737, 10.935], [5.218, 4.166, 12.589], [4.707, 12.609, 6.627]], "Te": [[9.188, 10.204, 8.827], [3.856, 7.555, 3.818], [2.032, 7.064, 7.66], [8.056, 1.299, 12.128], [10.458, 4.906, 5.221], [9.17, 8.134, 14.423], [4.879, 6.968, 14.492], [10.247, 2.841, 0.681], [12.593, 7.942, 7.606], [2.865, 2.537, 8.619], [12.216, 7.661, 11.091], [4.693, 0.765, 5.957], [14.009, 14.419, 6.741], [6.038, 5.272, 6.198], [1.902, 4.937, 0.785], [12.808, 5.717, 14.525], [4.204, 0.285, 13.154], [6.084, 13.417, 9.113], [11.717, 11.86, 5.83], [1.017, 12.759, 12.875], [7.57, 2.584, 8.667], [4.608, 11.453, 0.023], [14.426, 0.742, 10.428], [13.852, 1.609, 14.136], [1.841, 11.619, 8.774], [13.697, 4.07, 7.467], [2.513, 3.806, 5.152], [0.017, 6.693, 3.8], [0.772, 10.496, 5.334], [8.922, 6.304, 9.135], [7.707, 5.876, 2.808], [12.626, 11.793, 10.748], [2.822, 1.359, 2.157], [13.436, 2.812, 3.279], [8.359, 1.662, 4.579], [4.767, 5.988, 10.305], [4.052, 11.959, 3.554], [11.252, 3.336, 11.345], [7.278, 10.001, 2.078], [7.939, 13.739, 1.143], [10.185, 0.112, 8.719], [12.917, 10.185, 14.318], [11.508, 8.116, 3.13], [2.639, 9.012, 11.653], [6.014, 2.993, 0.745], [8.548, 8.667, 5.704], [5.378, 9.366, 7.842], [0.869, 5.03, 11.625], [7.384, 12.481, 5.515], [6.747, 9.661, 11.552], [11.785, 14.42, 2.762], [0.512, 13.083, 2.018], [1.519, 9.155, 1.136], [8.448, 5.82, 12.964]]}}, "structure_relaxed_by_dft": {"cubic_cell_side_angstrom": 14.685, "positions_angstrom": {"Ga": [[11.778, 7.979, 0.558], [8.938, 8.279, 3.164], [2.5, 9.837, 3.412], [9.389, 0.872, 2.398], [12.742, 13.915, 8.927], [8.604, 6.202, 6.482], [11.142, 5.722, 12.509], [13.987, 2.935, 11.859], [5.933, 7.722, 2.057], [8.197, 4.435, 0.65], [10.75, 9.767, 6.759], [9.178, 10.097, 12.758], [2.519, 5.026, 9.489], [0.406, 1.874, 8.106], [10.018, 3.859, 9.096], [14.241, 8.314, 5.675], [4.493, 7.399, 6.395], [8.642, 12.84, 9.394], [10.725, 9.791, 10.904], [3.02, 9.232, 8.959], [4.849, 9.148, 13.255], [14.653, 4.436, 4.997], [0.637, 2.713, 1.377], [6.677, 5.055, 8.825], [1.896, 11.631, 0.313], [6.555, 0.741, 14.368]], "Ge": [[2.129, 1.08, 4.812], [6.354, 14.555, 3.948], [3.738, 3.937, 2.668], [2.696, 11.674, 11.289], [5.93, 10.368, 4.402], [11.682, 4.664, 2.287], [2.59, 3.395, 13.257], [11.28, 3.241, 7.035]], "Sb": [[11.066, 0.682, 5.876], [8.653, 13.225, 12.069], [11.523, 13.583, 12.589], [10.93, 11.785, 3.033], [10.519, 11.726, 14.548], [5.302, 12.448, 11.978], [13.638, 10.771, 2.483], [5.451, 1.73, 10.967], [5.255, 4.151, 12.6], [4.699, 12.587, 6.723]], "Te": [[9.128, 10.302, 8.827], [3.89, 7.558, 3.806], [2.053, 7.02, 7.661], [8.054, 1.333, 12.24], [10.487, 4.919, 5.221], [9.199, 8.076, 14.49], [4.966, 6.901, 14.511], [10.238, 2.803, 0.759], [12.493, 8.0, 7.514], [2.916, 2.603, 8.698], [12.234, 7.643, 11.114], [4.571, 0.709, 6.056], [14.204, 14.46, 6.726], [6.044, 5.238, 6.266], [1.915, 4.944, 0.841], [12.854, 5.693, 14.57], [4.2, 0.232, 13.222], [6.122, 13.583, 9.083], [11.667, 11.974, 5.831], [0.99, 12.774, 12.875], [7.649, 2.664, 8.82], [4.598, 11.406, 14.628], [14.478, 0.775, 10.394], [14.016, 1.612, 14.117], [1.889, 11.625, 8.796], [13.767, 4.148, 7.529], [2.486, 3.793, 5.192], [0.053, 6.692, 3.762], [0.948, 10.427, 5.439], [8.996, 6.384, 9.108], [7.739, 5.884, 2.837], [12.631, 11.768, 10.66], [2.843, 1.33, 2.154], [13.483, 2.768, 3.344], [8.377, 1.627, 4.725], [4.819, 6.012, 10.419], [3.981, 12.013, 3.515], [11.347, 3.335, 11.399], [7.284, 10.035, 2.044], [7.799, 13.762, 1.249], [10.272, 0.183, 8.661], [12.954, 10.165, 14.358], [11.484, 8.116, 3.159], [2.66, 9.032, 11.653], [6.014, 3.013, 0.848], [8.463, 8.706, 5.717], [5.386, 9.334, 7.87], [0.947, 5.077, 11.673], [7.336, 12.482, 5.468], [6.809, 9.657, 11.586], [11.734, 14.424, 2.608], [0.48, 13.107, 1.999], [1.56, 9.132, 1.055], [8.455, 5.792, 12.991]]}}, "run_times": ["melt and quench on a learned NEP in LAMMPS, and an anneal on PET-MAD-S 1.6, 6 runs (98 to 102 atoms): 776 to 855 s each on 4 vCPUs (AMD EPYC).", "r²SCAN+rVV10 relaxation in VASP, 6 runs (98 to 102 atoms): 441 to 1,586 s each on 16 vCPUs (AMD EPYC, Intel Xeon).", "r²SCAN response to a field in VASP, 4 runs (98 to 102 atoms): 1,695 to 4,295 s each on 16 vCPUs (AMD EPYC).", "r²SCAN+rVV10 force constants in VASP, 4 runs (98 to 102 atoms): 417 to 850 s each on 16 vCPUs (AMD EPYC, Intel Xeon).", "r²SCAN+rVV10 elastic constants in VASP, 6 runs (98 to 102 atoms): 720 to 964 s each on 16 vCPUs (AMD EPYC, Intel Xeon).", "HSE06 levels in VASP, 4 runs (98 to 102 atoms): 94 to 205 s each on 16 vCPUs (AMD EPYC, Intel Xeon).", "r²SCAN optical spectrum in VASP, 4 runs (98 to 102 atoms): 480 to 799 s each on 16 vCPUs (AMD EPYC)."]}